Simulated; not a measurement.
{"formula": "Cs3TmBi2Se6", "space_group": "C2/m", "property": "effective masses", "method": {"name": "r²SCAN+rVV10 without spin–orbit coupling or phonons, as the bare bands' conductivity masses, averaged over each edge's carriers at 300 K", "program": "Our DFT code and BoltzTraP2 26.3.1", "known_error": "Without spin–orbit coupling, masses in compounds of Tl, Pb, Bi, Po or At can be far off, and in our tests on two lead chalcogenides were about four times the measured ones or more."}, "notes": ["A carrier's mass is the harmonic mean over directions.", "The distance to the next band is the least at one k-point, among the states within 0.1 eV of the edge.", "Spin–orbit coupling on its heavy atoms can change the masses markedly.", "Real 4f levels, which are left out, can lie within the gap, and then take the place of a band edge.", "Coordinates of k are in the reciprocal axes of the conventional cell.", "The remaining notes are on the crystal's structure and ground state.", "Tm is calculated as trivalent, with its 4f electrons held in the core, so their moment and levels are left out. Its PAW file is pslibrary's, regenerated with an added f projector that was set by agreement with VASP.", "Tm's empty 4f level may really lie below the conduction band, and narrow the gap.", "Without spin–orbit coupling, the gap in r²SCAN+rVV10 of a compound of Pb, Bi or Po can be far wider than the real one, as it is in PbTe and Bi₂Te₃.", "With spin–orbit coupling a gap in r²SCAN+rVV10 is usually too narrow, so it needn't be nearer the real one than the gap without.", "The ground state's values with spin–orbit coupling are our DFT code's without it, plus the changes that VASP finds in r²SCAN, since our DFT code can't add it with our PAW files that hold 4f electrons in the core."], "caution": "The crystal's structure or ground state is in some doubt; see the notes after the results.", "values": {"electron_mass_mₑ": 0.48, "electron_masses_by_direction_mₑ": {"at 2° from a": 0.31, "along b": 0.35, "at 2° from the normal to the ab plane": 3.9}, "electron_density_of_states_mass_mₑ": 0.69, "effective_density_of_conduction_states_at_300_K_per_cm3": 1.4e+19, "conduction_bottom_at": "zone-boundary point k = (0, 0, 0.5)", "distance_to_the_next_conduction_band_eV": 0.92, "hole_mass_mₑ": 0.91, "hole_masses_by_direction_mₑ": {"at 3° from a": 0.62, "along b": 0.67, "at 3° from the normal to the ab plane": 4.6}, "hole_density_of_states_mass_mₑ": 3.2, "effective_density_of_valence_states_at_300_K_per_cm3": 1.4e+20, "valence_top_at": "zone-boundary point k = (0, 1, 0.5)", "distance_to_the_next_valence_band_eV": 0.18}, "structure": {"cell": {"a": 7.389, "b": 12.793, "c": 8.658, "beta": 106.51}, "sites": [["Cs", "2a", 0, 0, 0], ["Cs", "4g", 0, 0.3293, 0], ["Tm", "2d", 0, 0.5, 0.5], ["Bi", "4h", 0, 0.1663, 0.5], ["Se", "4i", 0.2415, 0, 0.6912], ["Se", "8j", 0.2242, 0.3388, 0.6894]], "relaxed_in": "r²SCAN+rVV10", "starting_structure": "a calculated one from the Alexandria database"}, "ground_state": {"method": "r²SCAN+rVV10", "program": "our DFT code", "energy_above_hull_meV_per_atom": 0, "magnetic_order_without_4f_moments": "none"}, "notes_on_the_results": {"notes": ["The remaining notes are on the crystal's structure and ground state.", "The ground state's band edges weren't searched for again with spin–orbit coupling, so its gap with that may be too wide."]}, "run_times": {"this_property": ["Our DFT code, r²SCAN+rVV10 single point with band energies, 6 runs (12 atoms, 3×3×3 k-mesh): from 16 s (bands at 55 k-points) to 49 s (bands at 274 k-points) on 16 vCPUs (Intel Xeon), summing to 2.9 min.", "BoltzTraP2, band interpolation and Boltzmann transport (12 atoms, 3 bands, 641 irreducible k-points): 25 s on 4 vCPUs (AMD EPYC).", "Together these used 48 vCPU-minutes."]}}